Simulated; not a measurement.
{"formula": "La2Ni3PdP4", "space_group": "P-4m2", "property": "optical response and colour of a metal", "method": {"name": "r²SCAN", "program": "dft", "known_error": "In our tests on 21 metals, its reflectance near 633 nm missed the measured one by 4 percentage points in the median, but by 19 to 28 in copper, TiN and AuAl₂, and in an earlier test by 38 in VN."}, "notes": ["The spectrum is that of independent particles, without local fields or spin–orbit coupling. The free electrons' damping isn't calculated, but taken as 0.1 eV. The transitions between bands are smeared by 0.1 eV, and their lifetimes, which would smooth peaks and dips, are left out.", "A reflectance is a flat surface's at normal incidence, and the colour is that of its mirror reflection in daylight. They and ε are means over polarisations. The film is free-standing and has that mean ε, and the sunlight is AM1.5G. The sphere is far smaller than the wavelength, and a value for a range is a mean over photon energy.", "r²SCAN misplaces the f levels of La, so the transitions from or to them are unreliable.", "The lowest plasmon is taken as the first energy at which ε₁ rises through zero with an ε₂ under 2, or under 5 if that zero is sharp. The strongest peak of energy loss can lie far higher. Over 8 eV ε₁ often grazes zero, so the plasmon can be many eV wide, and another zero could have counted. Its energy hasn't been tested against measurement."], "values": {"unscreened_plasma_energy_of_free_electrons_eV": 3.54, "least_unscreened_plasma_energy_over_polarisations_eV": 2.66, "polarisation_of_plasmon_and_onset": "across c", "lowest_plasmon_eV": 16.36, "interband_onset_eV": null, "reflectance_percent": {"450 nm": 45, "550 nm": 43, "633 nm": 49, "650 nm": 49}, "permittivity_at_633_nm": {"ε1": 1.2, "ε2": 16}, "interband_ε2": {"0.5 eV": 44, "0.75 eV": 46, "1 eV": 31, "1.25 eV": 15, "1.5 eV": 18, "2 eV": 15, "3 eV": 11, "5 eV": 11}, "colour_CIELAB": {"L*": 73, "a*": 4, "b*": 0, "C*": 4}, "sunlight_absorbed_by_an_opaque_piece_percent": 48, "daylight_through_a_10_nm_film_percent": 32, "width_of_hyperbolic_range_eV": 0.0, "absorption_of_a_small_sphere_in_water_um2_per_um3": {"400 to 700 nm": 16, "700 to 1350 nm": 7.1}, "mean_interband_ε2_from_800_to_2500_nm": 30}, "structure": {"cell": {"a": 4.158, "c": 9.287}, "sites": [["La", "2g", 0, 0.5, 0.2568], ["Ni", "1a", 0, 0, 0], ["Ni", "2g", 0, 0.5, 0.6068], ["Pd", "1b", 0.5, 0.5, 0], ["P", "1c", 0.5, 0.5, 0.5], ["P", "1d", 0, 0, 0.5], ["P", "2g", 0, 0.5, 0.8623]], "relaxed_in": "r²SCAN", "starting_structure": "a calculated one from the Alexandria database"}, "ground_state": {"method": "r²SCAN", "program": "dft", "energy_above_hull_meV_per_atom": 20, "magnetic_order": "none"}, "notes_on_the_results": {"notes": ["The free electrons' plasma energy is 3.54 eV (3.9 across c and 2.7 along c). The plasmon is given for light polarised across c, where the crystal conducts best. That polarisation's ε₁ first rises through zero at 1.33 eV, but with an ε₂ of 15 that is too damped to count as a plasmon. The lowest zero that is sharp, or has little loss, is the plasmon at 16.36 eV.", "For light polarised across c, the ε₂ of the transitions between bands is already over 1 at 0.3 eV, the lowest energy that is looked at, so no onset is given. A clear window, in which it stays under 1 just above the plasmon, is looked for only where the plasmon lies under 5 eV.", "At 633 nm, depending on the polarisation, it reflects 52% across c and 43% along c, a contrast of 9 points.", "Between 0.5 and 5 eV, a small sphere of it in water absorbs with its most prominent peak at 1.31 eV, where its cross-section for each volume is 9.3 μm² per μm³ and ε is −1.8 + 15i for the polarisation that absorbs most. By 5 eV that cross-section has risen further, to 45. The sphere's plasmon needs ε₁ near −3.5 and a small ε₂.", "From 5.00 eV to 6.54 eV, ε₁ is negative for one polarisation and positive for another, and that is the widest of several such stretches. But to count as hyperbolic it has to be larger in size than ε₂ in both, and no such range is 0.05 eV wide. Within that stretch it comes nearest at 5.15 eV, where ε is −1.0 + 11i across c and 0.76 + 7.9i along c."]}, "run_times": {"this_property": ["r²SCAN single point with independent-particle optics (10 atoms, 384 k-points, 192-point k-mesh for the optics, 151 bands, k·p interpolation between the k-points): 2.1 min on 4 vCPUs (AMD EPYC)."]}}